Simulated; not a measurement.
{"formula": "BaCuSeF", "space_group": "P4/nmm", "property": "point defect", "of": {"defect": "Cu vacancy"}, "method": {"name": "r²SCAN supercell at one k-point, searched from several starting structures in PBEsol, corrected for its size, and set against HSE06's band edges", "program": "VASP 6.6.1, with our DFT code for the band edges and the permittivity, and pydefect 0.10.1 for the correction", "known_error": "This sort of defect wasn't checked systematically, but donors' levels deeper than 0.1 eV were 0.4 eV from measured ones on average, and anion vacancies' 0.6 eV; formation energies were 0.5 eV off for Schottky and Frenkel pairs, nearly all in halides, and a like calculation of neutral oxygen vacancies was 0.8 eV off."}, "notes": ["Charges from +1 to −1 were calculated, in a supercell of 64 atoms whose images lie 11.9 Å apart. There, at one mean-value k-point, away from Γ, VASP relaxed seven defect structures with PBEsol, and then, with r²SCAN, the best at each charge that the defect held. A relaxation stops, often at its first step in the second functional, once it is predicted to gain under 4 meV more in the first or 8 meV in the second, and that gain is counted. One that runs out of steps may have up to 50 meV left. The size correction (after Kumagai and Oba) uses a static permittivity of 12.3 to 13.3 by axis.", "The remaining notes are on the crystal's structure and ground state.", "r²SCAN puts Cu's and Ag's filled d levels too high, so such a compound's gap is typically 0.6 to 1.1 eV too narrow, and can close."], "caution": "Some of these results are doubtful; see the notes after them.", "structure": {"origin_choice": 2, "cell": {"a": 4.221, "c": 9.17}, "sites": [["Ba", "2c", 0.25, 0.25, 0.3288], ["Cu", "2a", 0.75, 0.25, 0], ["Se", "2c", 0.25, 0.25, 0.8483], ["F", "2b", 0.75, 0.25, 0.5]], "relaxed_in": "r²SCAN", "starting_structure": "a calculated one from the Materials Project"}, "values": {"host_band_gap_eV": 2.55, "stable_charges": [0, -1], "transition_levels": [{"charges": "0/-1", "above_valence_band_eV": 0.1, "below_conduction_band_eV": 2.45, "kind": "shallow acceptor"}], "formation_energy_with_fermi_level_at_valence_band_top_eV": {"0": 0.38, "-1": 0.48}, "formation_energy_with_fermi_level_in_mid_gap_eV": -0.8, "growth_for_these_energies": {"favours_the_defect": "most", "chemical_potentials_from_elements_at_0_K_eV": {"Cu": -0.24}, "in_equilibrium_with": ["solid BaF₂ from the Materials Project", "solid BaCuSe₂ (structure by analogy)"]}, "opposite_growth": {"chemical_potentials_from_elements_at_0_K_eV": {"Cu": 0.0}, "in_equilibrium_with": ["elemental Cu"], "adds_to_formation_energy_eV": 0.24}}, "ground_state": {"method": "r²SCAN", "program": "our DFT code", "energy_above_hull_meV_per_atom": 0, "magnetic_order": "none"}, "notes_on_the_results": {"notes": ["Aligned by the mean electrostatic potential, HSE06's valence-band top lies 0.64 eV below r²SCAN's, and its conduction-band bottom 0.16 eV above r²SCAN's, whose gap is 1.75 eV with the supercell's settings. Unless it is said below, a deep level stays put while those edges move, so its depth changes by that edge's shift.", "The level (0/−1) is shallow: no deeper state of its hole was found by a search that began in PBEsol, and a hydrogen-like model with a calculated band mass of 1.2 free-electron masses binds it by roughly 0.099 eV.", "At a charge of −1, its 4 nearest Se (at first 2.53 Å away) move about 0.05 Å outwards, and its 4 nearest Cu (at first 2.99 Å away) move by under 0.05 Å on average.", "F₂ is taken as no richer than at 1000 K and 1 bar, and all else is at 0 K. With the Fermi level less than 2.07 eV below the conduction-band bottom its energy is below zero, so it would form until it had pushed the Fermi level back.", "HSE06 often makes so wide a gap too narrow, by a few tenths of an eV or, in the widest, by over 2 eV, so levels may lie further from one edge or both than is given, and one just inside the true gap may be missed. The edges' error also passes into the formation energies of charged states, and of those with a shallow or localised carrier."]}, "run_times": {"this_property": ["Our DFT code, r²SCAN single point (8 atoms, 64 k-points): 8 s on 4 vCPUs (AMD EPYC).", "Our DFT code, HSE06 single point (8 atoms, 64 k-points): 27 s on 16 vCPUs (AMD EPYC).", "Our DFT code, r²SCAN single point with band energies (8 atoms, 128 k-points, bands at 4 k-points): 11 s on 4 vCPUs (AMD EPYC).", "Our DFT code, r²SCAN DFPT Γ-point phonons, permittivity and Born charges with their ground state (8 atoms, 100 k-points, further k-points of its own for the field's response): 45 s on 16 vCPUs (AMD EPYC).", "pydefect, finite-size charge corrections, 6 runs: 2 to 4 s each on 4 vCPUs, summing to 16 s.", "Its runs, timed or not, include those on the perfect crystal, and any on an element, but not those behind its hull of competing phases."]}}